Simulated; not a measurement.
{"film": "amorphous In–Zn oxide (In:Zn = 2:1)", "defect": "one F in place of an O", "series": "F atoms in place of O in amorphous In–Zn oxide (In:Zn = 2:1), from site to site", "method": "Plane-wave PAW DFT in our DFT code, at the one k-point (¼, ¼, ¼) and at the film's own fixed lattice. r²SCAN found the structures, with the middle of a smooth cutoff at 330 eV in the searches and then at 540 eV. HSE06, DD-PBE0 and HISS are single points at those structures, at 510 eV. DD-PBE0 has 1/ε∞ = 0.246 of exact exchange, by the film's calculated ε∞, and HISS is a double range-separated hybrid. An even number of electrons was relaxed without spin, and then tested for a lower magnetic state in r²SCAN, but not in the hybrids. \"HSE06, relaxed\" is no single point, but has each structure converged again in HSE06. At each charge DFT relaxed starting structures about the site. Where a first round of those gave a form of the wanted sort, with an even number of electrons, a learned potential proposed more. The lowest form of that sort was taken, which needn't be the lowest in the cell. Where hops were searched, it then settled, step by step, into any lower minimum that it reaches with its charge kept, either over less than 0.2 eV or, if that minimum is no hop away, by a way no higher than its lowest hop. The film wasn't annealed about it. At +1 it's the ion F⁻ at the chosen O's site, or within 2.5 Å of it. At −1, r²SCAN searched for a form that traps two further electrons on metals, of which one lies within 4.2 Å of that site or of the ion. Where there is none, or the level (+1/−1) lies over the conduction edge, it's a shallow donor as far as this search shows, and any such trap is at most metastable. Its starts had the ion at or beside its site, so that form and level are for an ion that has had no time to diffuse away. Parting into a neutral vacancy and a distant ion is often lower, and is estimated apart, where both were calculated. That adds the vacancy's formation energy to that of the added ion that is its cell's lowest in r²SCAN, with no interaction or barrier. Charge 0 wasn't searched, since all three traps of one electron that we tested gave it to the band in a larger cell. A formation energy has the Fermi level at the same method's conduction edge, counts F from ½F₂ and O from ½O₂ at rest, and has Kumagai and Oba's correction for a charge's images. A level (q/q′) is the Fermi level at which those charges' lowest forms tie. Unless they say otherwise, levels are counted from the same method's conduction edge in the perfect cell, with its atoms at rest, so a positive one is in the band. The valence edge is that cell's highest filled level, and a level under it means that the holes would rather be in the band. Two charges' forms may lie at different places, and what is calculated from both then includes the energy of that move. The edges are from a 2×2×2 mesh through Γ. Electrons that spread over more than a quarter of the atoms are the band's, and give no value. Atoms' charges and spins, lengths and harmonic wavenumbers are r²SCAN's, the last with all but the defect's own atoms held. A free energy adds the ideal gases, those atoms' modes and an O₂'s spin states, less the chosen O's three modes for each O of the film that those atoms include or replace, and no other change in the film's vibrations or edges. To see whether the glass itself had relaxed, each of r²SCAN's forms was undone and relaxed, which can miss a gain. A form one hop away wasn't, and may include one. It's the end of a hop that was recorded, and others may end lower. In, Ga and Zn count as bonded to O, F or N within 2.65, 2.35 and 2.5 Å, and to Cl within 0.35 more. Two anions are bonded within 2.1 Å, or 2.3 with Cl. A metal's count of O leaves out an added O₂. Its bond to O is broken or made if it passes that length by 0.15 Å on both sides. Coordinates are in Å from the middle of the defect's anions, or from the O that has most of a lone hole, as are a form's distances to the chosen site and to other forms. The film's change leaves out any atom that is added or taken out, with its bonds.", "film's_making": "The film is modelled by 8 cubic, periodic and stoichiometric cells of 168 atoms, with no surface and no hydrogen of their own. A learned potential cooled each from a melt, at 30 K/ps from 1,900 to 700 K, at no pressure. Most compositions were cooled more slowly, but those like this one then tend to crystallise. r²SCAN relaxed the cells to zero pressure, though a cube keeps a shear stress of about 1 GPa, and aged them: it put a vacancy (neutral, and +2) or a proton at each O, or a hydride beside each metal atom, relaxed, undid that and relaxed again, and kept any form that was over 0.04 eV lower with no O–O or metal–metal bond. A wider search can still find lower ones. A sputtered or ALD film isn't made so, and its structure may differ.", "known_errors": "At 30 sites of ten such defects in three compositions, r²SCAN's search was repeated with up to twice the starts and other random shakes. Of their 55 forms, 51 kept their energy within 0.05 eV. The other four differed by 0.3 to 0.5 eV (20 to 35% of r²SCAN's mean gap), two each way, so a search can miss a lower form. The two that fell were among the five traps beside F or Cl, so the level (+1/−1) may well be too high, there by 0.15 eV. In cells four times as large, relaxed again in r²SCAN at the lower cutoff and with no new search, 55 formation energies moved by 0.13 eV, and 39 levels by 0.12 (root mean squares; both about 9% of that gap). Those of charged added O, of two holes and of two trapped electrons moved by up to 0.5. At the same structures, 16 r²SCAN levels differed in VASP by 0.04 eV, and 47 formation energies by 0.08 (root mean squares; 3 and 6% of that gap). From each method's conduction edge, 27 two-electron levels of added O, and of N, F or Cl in an O's place, lay on average 0.60 eV higher in r²SCAN than in the RPA with G₀W₀'s edge, and 0.42 higher in HSE06 (20 and 14% of G₀W₀'s gap). DD-PBE0's and HISS's differed from the RPA's by 2 and 4% of it (root mean squares).", "lab_check": "No energy or level of this defect in an amorphous film was compared with a measurement, so those and their trends with composition are unchecked. In crystals, the enthalpies of making ZnF₂ and GaF₃ from their metals' oxides and F₂, with O₂ given off, were compared with measured ones, at 298 K and with r²SCAN's harmonic modes. HSE06's were 2.5% off (0.05 eV for each F; a root mean square), within our bar of 0.2 eV, r²SCAN's and DD-PBE0's 3%, and HISS's 6%. In crystalline In₂O₃ and ZnO, r²SCAN's search found no form that traps further electrons. That agrees with measured films of In₂O₃ and (Mg,Zn)O, in which F is a shallow donor, though most of their F gives no carrier. HSE06's gap of amorphous InGaZnO₄ is 21% under measured ones, and DD-PBE0's and HISS's are 8 to 9% over.", "cell": {"atoms": "In48 Zn24 O96", "side_Å": 13.02, "film's_density_g/cm³": 6.48}, "site": "cell 4, site 82 (In2Zn2), an O that was chosen at random, apart from its cell's others", "that_O_in_the_perfect_film": {"its_metals_(and_how_many_O_each_has)": "Zn at 2.07 Å (4 O), Zn at 2.10 Å (5 O), In at 2.17 Å (6 O), In at 2.32 Å (6 O)", "Bader_charge_e": -1.29, "electron's_potential_energy_over_the_mean_at_O_eV": 0.24, "atoms_within_3.5_Å_of_it_xyz": "O 0.00 0.00 0.00; Zn 0.10 1.36 1.57; Zn -0.43 1.62 -1.26; In 2.10 -0.54 -0.07; In -1.65 -1.04 1.26; O 0.31 2.75 0.20; O -1.85 1.00 1.94; In -1.56 -1.68 -1.83; O 2.08 -0.30 2.10; O -1.41 -2.70 -0.02; O -1.70 0.24 -2.54; O 1.59 -2.70 -0.47; O 1.07 1.64 -2.68; O -0.32 -2.05 2.73; O 3.12 1.45 -0.60"}, "cell's_gap_eV": {"r²SCAN": 0.88, "HSE06": 1.9, "DD-PBE0": 2.55, "HISS": 2.79, "HSE06, relaxed": 1.97}, "calculated_static_permittivity_in_the_correction": 14.2, "charges": [{"charge": "+1", "starting_structures": "26, of which 1 went to another place or bonding", "it_is": "a fluoride ion", "its_anions": [{"atom": "F", "its_metals_(and_how_many_O_each_has)": "Zn at 2.20 Å (3 O), In at 2.23 Å (5 O), Zn at 2.48 Å (4 O), In at 2.55 Å (5 O)", "Bader_charge_e": -0.81}], "from_the_chosen_site_Å": 0.15, "film's_change": {"furthest_move": "O by 0.80 Å", "move_over_0.5_Å": "1 O", "bonds_broken": "2 Zn–O", "bonds_made": "1 In–O"}, "atoms_within_3.5_Å_xyz": "F 0.00 0.00 0.00; Zn -0.10 1.48 1.63; In 2.16 -0.52 -0.08; Zn -0.61 1.93 -1.44; In -1.86 -1.11 1.33; O 0.11 2.73 0.18; O 2.00 -0.26 2.03; O -1.98 0.96 1.87; O -1.40 -2.60 -0.04; In -1.76 -1.59 -1.82; O -1.73 0.38 -2.48; O 1.53 -2.61 -0.46; O 2.89 1.53 -0.62; O 0.94 1.78 -2.74; O -0.45 -2.01 2.75", "its_own_atoms'_wavenumbers_cm⁻¹": [280, 234, 173], "formation_energy_eV": {"r²SCAN": -1.92, "HSE06": -1.83, "DD-PBE0": -1.54, "HISS": -1.62, "HSE06, relaxed": -1.76}, "of_which_the_images'_correction_in_r²SCAN_eV": 0.09, "to_add_for_a_free_energy_eV": {"against": "1 bar of F₂ and 0.2 bar of O₂", "100 °C": -0.07, "250 °C": -0.1, "400 °C": -0.13}}, {"charge": "−1", "starting_structures": "52, of which 32 shared their charge with a band, or had no bond to hold it", "it_is": "a fluoride ion, with two electrons trapped near it", "its_anions": [{"atom": "F", "its_metals_(and_how_many_O_each_has)": "Zn at 2.05 Å (4 O), In at 2.09 Å (5 O)", "Bader_charge_e": -0.8}], "trapped_electrons": {"of_the_highest_filled_level": "In with 3 O has 31% (and gains 0.81 e), In with 4 O has 4% (and gains 0.16 e)", "closest_of_those_metals": "In–In at 3.53 Å, against 3.62 in the perfect film"}, "from_the_chosen_site_Å": 0.42, "film's_change": {"furthest_move": "O by 2.81 Å", "move_over_0.5_Å": "8 O and 3 Zn", "bonds_broken": "5 In–O and 4 Zn–O", "bonds_made": "4 In–O and 4 Zn–O"}, "atoms_within_3.5_Å_xyz": "F 0.00 0.00 0.00; Zn -0.57 1.84 -0.71; In 2.03 -0.39 0.30; In -2.17 -0.64 1.39; O -2.34 1.34 0.37; O -1.73 -2.27 0.19; O 1.33 -2.54 -0.11; O 0.23 2.87 0.69; O 0.80 1.71 -2.29; In -1.95 -1.40 -1.77; O 1.77 -0.10 2.48; O -1.28 0.53 2.87; Zn -0.41 2.12 2.36; O 2.89 1.56 -0.26; O 2.77 -0.67 -1.73", "its_own_atoms'_wavenumbers_cm⁻¹": [405, 270, 139], "trapped_electrons'_Kohn–Sham_level_from_the_conduction_edge_eV": {"r²SCAN": 0.13, "HSE06": -0.27, "DD-PBE0": -0.86, "HISS": -0.61, "HSE06, relaxed": -0.46}, "formation_energy_eV": {"r²SCAN": 1.45, "HSE06": 1.28, "DD-PBE0": 1.0, "HISS": 0.92, "HSE06, relaxed": 1.22}, "of_which_the_images'_correction_in_r²SCAN_eV": 0.11, "to_add_for_a_free_energy_eV": {"against": "1 bar of F₂ and 0.2 bar of O₂"}}], "between_the_charges'_forms_in_r²SCAN_Å": {"+1 and −1": 0.3}, "levels_from_the_conduction_edge_eV": {"(+1/−1)": {"r²SCAN": 1.69, "HSE06": 1.56, "DD-PBE0": 1.27, "HISS": 1.27, "HSE06, relaxed": 1.49}}, "stablest_of_these_charges_at_the_conduction_edge,_before_any_hop": {"r²SCAN": "+1", "HSE06": "+1", "DD-PBE0": "+1", "HISS": "+1", "HSE06, relaxed": "+1"}, "those_methods_agree_on_it": true, "formation_energy_of_this_site's_bare_vacancy,_before_any_settling_elsewhere,_by_charge_eV": {"+2": {"r²SCAN": 2.16, "HSE06": 2.1, "DD-PBE0": 2.69, "HISS": 2.97, "HSE06, relaxed": 2.18}}, "energy_of_filling_it_from_½F₂,_with_electrons_at_the_conduction_edge_eV": {"from charge +2 to +1": {"r²SCAN": -4.08, "HSE06": -3.94, "DD-PBE0": -4.23, "HISS": -4.59, "HSE06, relaxed": -3.95}}, "notes": ["At charge +1, this is the form into which it settled while its hops were searched, 0.03 eV under the first search's lowest in r²SCAN. ", "At charge −1, in r²SCAN and HSE06, the highest filled level lies over the conduction edge or within 0.3 eV of it, so in a larger cell the band may take its electrons.", "At charge −1, the film doesn't go back once the defect is undone, but in r²SCAN stays 0.29 eV over where it began.", "In r²SCAN, HSE06, DD-PBE0, HISS and relaxed HSE06 it's a shallow donor here, unless the ion can leave its site behind, and this form at −1 is at most metastable."], "note_on_the_runs": "A run of rough relaxations has up to four, with the time of all and the steps of the longest.", "run_times": ["rough r²SCAN relaxations of a search, in our DFT code, 34 runs (168 atoms): 55 to 2,325 s each on 4 vCPUs (AMD EPYC, AMD EPYC 9755, Intel Xeon).", "relaxations with a learned potential, and not DFT (168 atoms): 6 s on one shared H100.", "r²SCAN relaxation and single point, in our DFT code, 6 runs (168 atoms): 150 to 263 s each on 8 vCPUs (AMD EPYC, AMD EPYC 9755, Intel Xeon).", "single points in HSE06, DD-PBE0, HISS, with the search for lower states, in our DFT code, 3 runs (168 atoms): 43 to 50 s each on one H100.", "HSE06 relaxation and single point, in our DFT code, 3 runs (168 atoms): 20 to 25 s each on one H100.", "r²SCAN force constants by finite differences, in our DFT code, 4 runs (168 atoms): 160 to 393 s each on 8 vCPUs (AMD EPYC, AMD EPYC 9755, Intel Xeon).", "the molecule F₂ in each method, with its modes, in our DFT code (2 atoms): 208 s on 8 vCPUs (AMD EPYC 9755).", "the molecule O₂ in each method, in our DFT code (2 atoms): 246 s on 8 vCPUs (AMD EPYC).", "single points in HSE06, DD-PBE0, HISS, with the search for lower states, in our DFT code (168 atoms): 42 s on one H200.", "HSE06 relaxation and single point, in our DFT code (168 atoms): 23 s on one H200.", "single points in r²SCAN, HSE06, DD-PBE0, HISS, with the search for lower states, in our DFT code (168 atoms): 123 s on one H200.", "single points in HSE06, with the search for lower states, in our DFT code (168 atoms): 38 s on one H200."]}